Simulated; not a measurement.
{"material": "amorphous SiO₂/largely crystalline HfO₂ with an oxide layer of 75% P and 25% Sr", "family": "dipole layers between amorphous silica and largely crystalline hafnia", "design": {"dopant": "Sr", "codopant": "P", "share": 75}, "added_cations_1e14_per_cm2": {"P": 5.44, "Sr": 1.81}, "method": "Learned potentials made this structure. NEP89 quenched the two films, and PET-MAD relaxed them, and then, with every mass set to 25 u, melted the middle of the stack at 5000 K, held it at 3200 K for 4.5 ps, cooled it to 1400 K in 9 ps and then to 100 K, and relaxed it. r²SCAN at 500 eV (PAW, Γ point, dipole correction) then relaxed it for up to 12 steps, towards 0.12 eV/Å. Atoms tagged 0 stayed where the potentials put them, and those tagged 2 moved as one body. The undoped stacks' and crystalline oxides' values were calculated beforehand in the DFT code, with the same PAW files. A threshold shift is the vacuum step of a blank, which is the same stack with a layer of HfO₂, less this stack's. In trials with P alone, no chain of bonds joined the silica to the hafnia in 3 of 16 cells. The shift of such a cell is that of two separate faces with the oxide between them, and not of a bonded gate stack.", "check_against_measurements": "This method missed its check: for six elements, differences between mean shifts were 0.32 V off, where 0.25 was allowed and predicting no change gives 0.44. That supports a large change's direction, and not its size. The other quantities are unchecked. No measured shift was compared for P. Measured with Sr alone, in other stacks: the most negative of five caps of unknown dose (Kirsch et al., Applied Physics Letters, 2008), whose shifts were 0.25 to 0.6 V in size (Sivasubramani et al., VLSI Symposium 2007).", "limits": "There is no silicon channel, gate metal or fixed charge, and the layer was put at the interface by hand. The potentials have no explicit long-range electrostatics. PET-MAD's energies favour large dipoles more than r²SCAN's do, so it probably exaggerates differences between layers. The slab's free faces can set its gap. The melt's height is fixed by an assumed volume for each oxide, which the added thickness mostly repeats.", "note": "This is one small glass. Its step scatters from glass to glass by 0.6 to 1.2 V, depending on the layer, so only the mean of many is a prediction. A state's shares are as the DFT code divides it among the atoms, and another division would give other shares.", "zero_of_the_shifts": "The blank only adds HfO₂ to HfO₂, which should shift nothing, yet its vacuum step lies 0.26 ± 0.05 V from that of the stack with no layer, for an unknown cause. So the zero of these shifts is unsure by about that much, and those from the blank were mostly more negative than the measured ones.", "threshold_shift_of_all_cells_V": {"mean": -0.526, "standard_error": 0.096, "cells": 126, "mean_from_the_stack_with_no_layer": -0.262}, "r2SCAN": {"vacuum_step_hafnia_less_silica_eV": -2.516, "slab_gap_eV": 0.935, "highest_filled_state_shares": {"O": 0.93, "Si": 0.07, "Hf": 0.0, "Sr": 0.0, "P": 0.0}, "lowest_empty_state_shares": {"O": 0.39, "Si": 0.0, "Hf": 0.6, "Sr": 0.0, "P": 0.01}, "threshold_shift_V": 0.694, "largest_force_left_eV_per_angstrom": 0.066, "dopants": {"P": {"effective_coordination_number": 3.85, "oxygen_bond_angstrom": 1.541, "share_of_its_oxygens_on_Si": 0.12, "share_of_its_oxygens_on_Hf": 0.67}, "Sr": {"effective_coordination_number": 5.46, "oxygen_bond_angstrom": 2.574, "share_of_its_oxygens_on_Si": 0.17, "share_of_its_oxygens_on_Hf": 0.5}}, "Si_O_Si_bridges": 45, "oxygens_on_one_Si": 6, "O_O_bonds": 0}, "structure_from_the_learned_potentials": {"cell_angstrom": [10.5, 10.5, 30.0], "elements": "O O Si O O O O O O Si Si Si Si O O Si O Si O O O Si Si O O Si O O Si O O O O Si O Si Si O O Si O O O O O O O O Si O O O Si O O O O Si Si Si Si O Si Si O O O O O Si O O Hf O O Hf O Hf Hf O O O Hf Hf O O Hf O Hf O Hf O O O Hf O Hf O O O O O Hf O O O O O O O O O O O O O O O O Hf O O Hf Hf O O O Hf O O Hf Hf O O O Hf O O Hf Hf O Hf Hf Hf O O Sr O P O O O P P O O O P O O O O P O O O Sr P O", "tags": "1100100101001000111011101110101010011110011010010110010101100001001110102121212121212111222222121111122122221112111121111112112222112222122121221111111111111111111111111", "positions_angstrom": [[0.002, 2.647, 13.221], [4.4, 8.539, 9.913], [0.344, 5.976, 6.228], [9.718, 9.804, 5.416], [4.619, 2.833, 15.106], [4.152, 6.838, 7.915], [7.251, 0.693, 5.3], [9.078, 4.42, 11.787], [0.529, 8.757, 7.535], [7.171, 10.039, 12.362], [0.458, 9.596, 8.907], [3.5, 6.407, 6.488], [5.698, 5.712, 11.892], [6.832, 5.11, 6.778], [0.654, 3.058, 7.959], [5.507, 4.121, 6.646], [7.086, 0.086, 9.699], [9.604, 8.425, 11.261], [8.123, 5.402, 9.28], [6.113, 8.684, 7.92], [1.207, 2.441, 10.404], [5.223, 3.444, 9.762], [8.512, 5.668, 10.854], [4.323, 5.068, 6.031], [0.406, 8.813, 12.164], [1.698, 9.672, 11.672], [3.876, 2.678, 10.209], [5.189, 3.599, 8.154], [0.229, 2.068, 9.21], [5.562, 2.706, 5.774], [7.193, 6.243, 11.577], [8.28, 10.356, 7.504], [7.687, 1.005, 11.876], [6.818, 10.139, 8.187], [4.544, 0.043, 5.384], [1.534, 2.105, 13.093], [2.498, 3.44, 10.754], [5.688, 9.548, 11.936], [9.674, 9.157, 9.799], [5.759, 1.071, 5.938], [3.595, 9.379, 7.535], [4.779, 7.045, 12.095], [6.614, 2.658, 10.115], [9.48, 6.137, 7.157], [2.525, 3.137, 12.387], [8.721, 3.647, 7.508], [3.735, 7.748, 5.526], [1.685, 9.524, 10.047], [0.486, 8.895, 5.901], [9.171, 1.934, 9.778], [9.609, 6.842, 10.982], [1.92, 6.02, 6.705], [4.563, 8.34, 8.339], [10.251, 0.876, 17.047], [1.916, 9.595, 5.456], [5.278, 4.833, 10.609], [0.292, 7.362, 5.331], [4.521, 8.523, 11.503], [7.695, 1.486, 10.317], [8.717, 0.44, 6.032], [3.476, 9.358, 5.906], [0.119, 4.393, 5.749], [10.071, 3.192, 6.743], [9.317, 3.753, 13.258], [9.642, 1.796, 6.031], [0.574, 0.648, 8.531], [3.111, 9.011, 12.205], [1.591, 0.601, 12.462], [2.31, 4.921, 10.317], [8.234, 5.179, 7.645], [8.266, 8.921, 12.007], [5.866, 0.78, 7.534], [6.668, 5.892, 23.173], [8.745, 2.738, 19.16], [4.919, 7.006, 22.882], [6.715, 6.057, 17.918], [6.667, 4.519, 24.645], [4.976, 4.684, 20.492], [1.421, 3.228, 24.273], [6.756, 2.726, 16.648], [3.17, 4.519, 24.644], [6.675, 0.307, 21.048], [8.419, 8.479, 24.269], [6.388, 3.922, 14.839], [1.422, 9.734, 22.686], [2.597, 8.41, 20.571], [8.575, 9.946, 20.527], [4.122, 3.083, 19.507], [3.168, 5.892, 23.17], [3.168, 9.769, 24.645], [10.169, 0.646, 23.169], [10.169, 4.522, 24.646], [3.169, 2.078, 24.699], [6.669, 7.328, 24.698], [1.661, 10.065, 20.579], [1.42, 4.483, 22.689], [7.962, 4.146, 20.317], [0.115, 5.512, 20.981], [10.105, 8.865, 17.471], [3.206, 4.426, 17.199], [2.131, 2.119, 14.681], [8.417, 4.484, 22.69], [8.419, 3.228, 24.272], [3.352, 1.754, 16.819], [10.169, 2.08, 24.697], [3.168, 7.328, 24.695], [4.919, 1.757, 22.882], [10.169, 7.331, 24.697], [1.308, 10.344, 18.616], [8.462, 5.682, 18.928], [4.362, 9.152, 18.447], [8.417, 9.733, 22.685], [7.964, 0.101, 18.744], [10.235, 0.406, 21.03], [6.313, 4.256, 18.829], [9.51, 8.291, 20.108], [8.418, 7.008, 22.881], [4.851, 6.257, 19.188], [6.678, 5.624, 21.088], [8.37, 1.714, 17.492], [3.615, 6.966, 16.919], [3.223, 0.739, 21.003], [4.94, 2.978, 17.582], [6.669, 0.643, 23.172], [1.414, 6.862, 18.681], [5.546, 1.189, 18.49], [10.168, 9.772, 24.638], [1.42, 8.478, 24.269], [4.919, 9.73, 22.688], [1.42, 1.76, 22.882], [10.031, 7.145, 18.537], [3.318, 7.541, 18.944], [4.92, 4.481, 22.687], [6.67, 2.078, 24.698], [6.67, 9.769, 24.644], [4.92, 8.476, 24.271], [7.015, 7.952, 18.27], [8.419, 1.759, 22.881], [3.169, 0.643, 23.173], [6.158, 9.683, 17.842], [1.419, 7.008, 22.88], [5.122, 1.438, 20.444], [10.168, 5.894, 23.173], [4.92, 3.227, 24.271], [2.815, 5.379, 20.977], [7.777, 5.203, 16.049], [1.267, 2.903, 17.762], [5.326, 5.178, 16.406], [1.4, 4.667, 21.028], [5.747, 4.913, 13.296], [1.556, 9.774, 16.171], [3.983, 0.408, 14.699], [7.216, 9.439, 15.277], [9.32, 4.857, 15.975], [9.542, 3.438, 16.547], [6.328, 3.018, 20.947], [10.099, 5.894, 16.744], [3.534, 1.7, 15.265], [9.742, 4.876, 14.461], [3.27, 5.66, 14.876], [7.938, 3.187, 13.892], [7.004, 10.252, 13.971], [3.728, 5.566, 16.274], [1.336, 3.441, 20.208], [5.808, 9.006, 15.878], [8.173, 8.333, 15.181], [3.327, 8.595, 14.956], [0.564, 10.044, 17.254], [7.506, 0.078, 16.33]]}, "structure_after_r2SCAN": {"cell_angstrom": [10.5, 10.5, 30.0], "elements": "O O Si O O O O O O Si Si Si Si O O Si O Si O O O Si Si O O Si O O Si O O O O Si O Si Si O O Si O O O O O O O O Si O O O Si O O O O Si Si Si Si O Si Si O O O O O Si O O Hf O O Hf O Hf Hf O O O Hf Hf O O Hf O Hf O Hf O O O Hf O Hf O O O O O Hf O O O O O O O O O O O O O O O O Hf O O Hf Hf O O O Hf O O Hf Hf O O O Hf O O Hf Hf O Hf Hf Hf O O Sr O P O O O P P O O O P O O O O P O O O Sr P O", "tags": "1100100101001000111011101110101010011110011010010110010101100001001110102121212121212111222222121111122122221112111121111112112222112222122121221111111111111111111111111", "positions_angstrom": [[-0.031, 2.464, 13.11], [4.395, 8.475, 9.911], [0.344, 5.976, 6.228], [9.718, 9.804, 5.416], [4.591, 2.497, 15.02], [4.152, 6.838, 7.915], [7.251, 0.693, 5.3], [9.106, 4.3, 11.66], [0.529, 8.757, 7.535], [7.154, 9.989, 12.256], [0.458, 9.596, 8.907], [3.5, 6.407, 6.488], [5.705, 5.65, 11.879], [6.832, 5.11, 6.778], [0.654, 3.058, 7.959], [5.507, 4.121, 6.646], [7.081, 0.078, 9.698], [9.589, 8.359, 11.211], [8.084, 5.4, 9.268], [6.113, 8.684, 7.92], [1.207, 2.442, 10.414], [5.208, 3.441, 9.754], [8.514, 5.602, 10.828], [4.323, 5.068, 6.031], [0.386, 8.735, 12.126], [1.691, 9.562, 11.622], [3.87, 2.691, 10.228], [5.189, 3.599, 8.154], [0.241, 2.071, 9.212], [5.562, 2.706, 5.774], [7.233, 6.122, 11.654], [8.28, 10.356, 7.504], [7.699, 0.964, 11.847], [6.818, 10.139, 8.187], [4.544, 0.043, 5.384], [1.52, 1.98, 13.004], [2.491, 3.473, 10.784], [5.647, 9.549, 11.872], [9.673, 9.135, 9.781], [5.759, 1.071, 5.938], [3.595, 9.379, 7.535], [4.85, 7.023, 12.149], [6.604, 2.652, 10.127], [9.48, 6.137, 7.157], [2.536, 3.037, 12.406], [8.721, 3.647, 7.508], [3.735, 7.748, 5.526], [1.695, 9.46, 10.008], [0.486, 8.895, 5.901], [9.171, 1.926, 9.764], [9.604, 6.778, 10.953], [1.92, 6.02, 6.705], [4.563, 8.34, 8.339], [10.256, 0.542, 16.878], [1.916, 9.595, 5.456], [5.297, 4.856, 10.553], [0.292, 7.362, 5.331], [4.524, 8.463, 11.486], [7.695, 1.486, 10.295], [8.717, 0.44, 6.032], [3.476, 9.358, 5.906], [0.119, 4.393, 5.749], [10.071, 3.192, 6.743], [9.306, 3.582, 13.096], [9.642, 1.796, 6.031], [0.574, 0.648, 8.531], [3.081, 8.866, 12.167], [1.606, 0.492, 12.376], [2.313, 4.956, 10.445], [8.234, 5.179, 7.645], [8.223, 8.847, 11.911], [5.866, 0.78, 7.534], [6.612, 5.499, 22.952], [8.716, 2.4, 18.95], [4.863, 6.612, 22.661], [6.68, 5.721, 17.74], [6.611, 4.126, 24.424], [4.924, 4.318, 20.279], [1.365, 2.835, 24.052], [6.752, 2.398, 16.457], [3.114, 4.126, 24.423], [6.609, -0.074, 20.838], [8.364, 8.085, 24.048], [6.337, 3.651, 14.664], [1.366, 9.34, 22.465], [2.567, 8.044, 20.393], [8.525, 9.58, 20.319], [4.079, 2.718, 19.317], [3.112, 5.499, 22.949], [3.113, 9.376, 24.424], [10.113, 0.252, 22.948], [10.113, 4.128, 24.425], [3.113, 1.685, 24.479], [6.613, 6.935, 24.477], [1.606, 9.682, 20.359], [1.365, 4.09, 22.468], [7.912, 3.782, 20.101], [0.059, 5.13, 20.768], [10.039, 8.523, 17.265], [3.203, 4.109, 17.03], [2.069, 1.897, 14.622], [8.361, 4.09, 22.469], [8.364, 2.835, 24.052], [3.309, 1.394, 16.694], [10.113, 1.687, 24.476], [3.112, 6.935, 24.474], [4.863, 1.364, 22.661], [10.113, 6.938, 24.476], [1.299, 9.907, 18.396], [8.414, 5.337, 18.751], [4.367, 8.813, 18.308], [8.362, 9.34, 22.464], [7.939, -0.209, 18.57], [10.181, 0.04, 20.818], [6.265, 3.911, 18.626], [9.496, 7.939, 19.937], [8.363, 6.615, 22.66], [4.813, 5.919, 19.015], [6.625, 5.259, 20.882], [8.361, 1.379, 17.272], [3.574, 6.654, 16.733], [3.161, 0.361, 20.793], [4.928, 2.619, 17.381], [6.613, 0.249, 22.951], [1.369, 6.539, 18.51], [5.531, 0.845, 18.287], [10.112, 9.378, 24.418], [1.364, 8.085, 24.048], [4.863, 9.337, 22.467], [1.365, 1.367, 22.661], [9.991, 6.81, 18.351], [3.297, 7.209, 18.752], [4.864, 4.088, 22.466], [6.614, 1.685, 24.477], [6.614, 9.376, 24.423], [4.864, 8.083, 24.05], [7.005, 7.612, 18.087], [8.363, 1.366, 22.66], [3.113, 0.25, 22.952], [6.147, 9.346, 17.66], [1.363, 6.615, 22.659], [5.066, 1.07, 20.226], [10.112, 5.5, 22.952], [4.864, 2.834, 24.05], [2.753, 5.004, 20.767], [7.745, 4.904, 15.902], [1.24, 2.614, 17.481], [5.297, 4.898, 16.213], [1.344, 4.289, 20.805], [5.674, 4.76, 13.235], [1.487, 9.406, 15.932], [3.87, 0.111, 14.518], [7.177, 9.163, 15.077], [9.284, 4.559, 15.807], [9.508, 3.119, 16.318], [6.282, 2.646, 20.733], [10.079, 5.554, 16.612], [3.464, 1.386, 15.136], [9.721, 4.674, 14.317], [3.2, 5.332, 14.711], [7.91, 3.026, 13.709], [7.006, 10.128, 13.881], [3.694, 5.251, 16.094], [1.282, 3.075, 19.973], [5.757, 8.781, 15.691], [8.044, 8.002, 14.874], [3.257, 8.231, 14.718], [0.528, 9.678, 17.038], [7.575, -0.306, 16.199]]}, "run_times": ["melt and quench of 2 cells with the learned potential PET-MAD, 64 runs (169 atoms): 3,320 to 8,867 s each on 4 vCPUs (AMD EPYC).", "r²SCAN relaxation, 127 runs (169 atoms): 142 to 1,340 s each on 16 vCPUs (AMD EPYC, Intel Xeon).", "HSE06 single point, 4 runs (169 atoms): 420 to 1,516 s each on 16 vCPUs (AMD EPYC, Intel Xeon)."]}